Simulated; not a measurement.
{"formula": "C14H14Cl2N4Zn", "space_group": "P2_1", "property": "point defect", "of": {"defect": "H vacancy", "site": ["H", "2a", 0.353, 0.9025, 0.8636]}, "method": {"name": "HSE06 supercell at one k-point, with the atoms held where r²SCAN+rVV10 left them after a search in PBEsol, and corrected for its size", "program": "VASP 6.6.1, with our DFT code for the band gap and the permittivities, and pydefect 0.10.1 for the correction"}, "notes": ["Only the nearest neighbours are listed, so longer bonds may be left out.", "The remaining notes are on the crystal's structure and ground state.", "The gap in r²SCAN+rVV10 is typically 20 to 30% too narrow, by our tests."], "caution": "Some of these results are doubtful; see the notes after them.", "structure": {"cell": {"a": 7.494, "b": 10.89, "c": 8.915, "beta": 96.53}, "sites": [["Zn", "2a", 0.1918, -0.0004, 0.2996], ["C", "2a", 0.0547, 0.279, 0.7532], ["C", "2a", 0.1445, 0.4775, 0.231], ["C", "2a", 0.1459, 0.5524, 0.9638], ["C", "2a", 0.1966, 0.489, 0.3849], ["C", "2a", 0.1981, 0.2351, 0.8521], ["C", "2a", 0.2101, 0.5586, 0.1296], ["C", "2a", 0.2469, 0.3323, 0.9476], ["C", "2a", 0.2565, 0.9563, 0.6284], ["C", "2a", 0.3122, 0.5824, 0.439], ["C", "2a", 0.3273, 0.6519, 0.1844], ["C", "2a", 0.3567, 0.8917, 0.7437], ["C", "2a", 0.3773, 0.6649, 0.3389], ["C", "2a", 0.4642, 0.814, 0.6701], ["C", "2a", 0.4993, 0.7681, 0.3993], ["N", "2a", 0.0173, 0.3952, 0.7871], ["N", "2a", 0.1361, 0.4266, 0.9069], ["N", "2a", 0.2977, 0.9198, 0.4933], ["N", "2a", 0.4265, 0.8333, 0.521], ["H", "2a", 0.0234, 0.7336, 0.3399], ["H", "2a", 0.0103, 0.5907, 0.9422], ["H", "2a", 0.0536, 0.404, 0.1908], ["H", "2a", 0.1459, 0.4246, 0.4624], ["H", "2a", 0.1576, 0.0275, 0.6334], ["H", "2a", 0.2329, 0.6058, 0.898], ["H", "2a", 0.2588, 0.1453, 0.8568], ["H", "2a", 0.3498, 0.5916, 0.5597], ["H", "2a", 0.353, 0.9025, 0.8636], ["H", "2a", 0.3508, 0.3415, 0.0406], ["H", "2a", 0.3772, 0.7167, 0.1064], ["H", "2a", 0.3694, 0.2335, 0.5529], ["H", "2a", 0.4352, 0.2473, 0.2887], ["H", "2a", 0.4805, 0.3343, 0.689], ["Cl", "2a", 0.0778, 0.1775, 0.3696], ["Cl", "2a", 0.3943, 0.0206, 0.1349]], "relaxed_in": "r²SCAN+rVV10", "starting_structure": "a measured one from the Crystallography Open Database"}, "values": {"host_band_gap_eV": 5.28, "stable_charges": [1, 0, -1], "further_charges_may_be_stable": true, "transition_levels": [{"charges": "+1/0", "above_valence_band_eV": 2.79, "below_conduction_band_eV": 2.49}, {"charges": "0/-1", "above_valence_band_eV": 3.16, "below_conduction_band_eV": 2.12}]}, "ground_state": {"method": "r²SCAN+rVV10", "program": "our DFT code", "energy_above_hull_meV_per_atom": 222, "magnetic_order": "none"}, "notes_on_the_results": {"notes": ["Charges from +3 to −1 were calculated, in a supercell of 140 atoms whose images lie 11.0 Å apart. There, at one mean-value k-point, away from Γ, VASP relaxed eleven defect structures with PBEsol, and then, with r²SCAN+rVV10, the best at each charge that the defect held. A relaxation stops, often at its first step in the second functional, once it is predicted to gain under 4 meV more in the first or 8 meV in the second, and that gain is counted. One that runs out of steps may have up to 50 meV left. The size correction (after Kumagai and Oba) uses a static permittivity of 3.5 to 4.1 by axis. Of three sites it is on the one that is lowest at a charge of +1, by 0.45 and 0.48 eV in PBEsol. Its other charges were started only there, and on another site its levels may differ. Of the 14 sites that H has, only three were calculated.", "VASP then ran HSE06 on three of the defect's structures and on the perfect cell, with the atoms held. Those are the states that were stable in r²SCAN or might become so, and the hybrid hasn't tested any other charge. The valence-band top is the perfect cell's highest level, moved by r²SCAN's step from its k-point to the true top, and the gap of 5.3 eV is HSE06's by our DFT code.", "As the Fermi level rises through the gap, the defect's charge seems to go from +1 to 0, then −1. (+1/0) lies 2.79 eV above the valence-band top and 2.49 eV below the conduction-band bottom. (0/−1) lies 3.16 eV above the valence-band top and 2.12 eV below the conduction-band bottom.", "Counting from the valence-band top, the study from r²SCAN+rVV10's energies, in the same gap, has (+1/0) at 2.43 eV; (0/−1) at 3.16 eV.", "At a charge of +1, one Cl atom nearby moves 2.2 Å, into the empty site, and then has 1 C at 1.71 Å. At a charge of 0, with one unpaired electron and 85% of the atoms' spin on one C, its nearest C (at first 1.08 Å away) moves about 0.05 Å outwards. At a charge of −1, its nearest C (at first 1.08 Å away) moves about 0.1 Å inwards.", "The study in r²SCAN has these doubts, which the hybrid hasn't tested. A separate search, for the crystal's doping limits, found this defect lower, with a formation energy at the valence-band top of 5.20 eV at a charge of −1, though perhaps on another site. So a stable charge or a level may be missing or wrong here.", "HSE06 often makes so wide a gap too narrow, by a few tenths of an eV or, in the widest, by over 2 eV, so levels may lie further from one edge or both than is given, and one just inside the true gap may be missed."], "on_the_method": {"known_error": "This sort of defect wasn't checked systematically, but donors' levels deeper than 0.1 eV were 0.3 eV from measured ones on average, and anion vacancies' 0.5 eV."}}, "run_times": {"this_property": ["Our DFT code, r²SCAN single point, 2 runs (70 atoms): 16 s (16 k-points) and 32 s (60 k-points) on 16 vCPUs (AMD EPYC).", "Our DFT code, r²SCAN single point with band energies, 3 runs (70 atoms, 16 k-points): from 22 s (bands at 17 k-points) to 91 s (bands at 68 k-points) on 16 vCPUs (AMD EPYC), summing to 2.5 min.", "Our DFT code, HSE06 single point with band energies (70 atoms, 8 k-points, bands at 2 k-points): 3.0 min on 32 vCPUs (Intel Xeon).", "Our DFT code, r²SCAN single point with band energies (70 atoms, 36 k-points, bands at 4 k-points): 28 s on 16 vCPUs (Intel Xeon).", "Our DFT code, r²SCAN DFPT Γ-point phonons, permittivity and Born charges with their ground state (70 atoms, 16 k-points, further k-points of its own for the field's response): 6.4 min on 16 vCPUs (Intel Xeon).", "pydefect, finite-size charge corrections, 12 runs: 2 to 3 s each on 4 vCPUs, summing to 27 s.", "Its runs, timed or not, include those on the perfect crystal, and the semilocal search for the defect's structures."]}}